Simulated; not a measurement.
{"what": "the N 1s, O 1s, Ga 2p and Zn 2p XPS lines at a defect", "defect": "N in place of O", "passivant": "H", "place": "6.7 Å into the amorphous InGaZn₄O₇ from interface 1, amorphous InGaZn₄O₇ under amorphous HfO₂", "stack": "amorphous HfO₂ on amorphous InGaZn₄O₇", "model": "The clean cell has 263 atoms and is 11.0 × 11.0 Å in the plane. It repeats 14 Å of amorphous InGaZn₄O₇ and 12 Å of amorphous HfO₂, with no vacuum. The periodic stack has 14 Å of amorphous InGaZn₄O₇ and 12 Å of amorphous HfO₂, with two abrupt interfaces and no hydrogen. Both glasses were melted and quenched together, with walls to keep their cations from mixing, on the learned potential NEP89, and then annealed on the learned potential PET-MAD, while a restraint kept the layers from polarising along the normal. This one was chosen from 10 that r²SCAN relaxed, by their energies, gaps, built-in fields and odd coordinations. r²SCAN aged it by keeping whichever of 560 local disturbances lowered it, and relaxed its atoms and its period at a fixed area. It is one model of many possible local structures.", "method": "XPS binding energies by ΔSCF in VASP 6.6.1, with plane waves to 420 eV and PAW potentials, in the screened hybrid HSE06, the meta-GGA r²SCAN and the GGA PBEsol, each self-consistent. A binding energy is the total energy with one core electron taken from one atom, less the ground state's, with the atoms held. The valence electrons relax about the hole. The hole is spherical and has no spin, and the other core electrons are frozen, so there are no multiplets, spin–orbit splittings, satellites or widths. The structures were relaxed beforehand in our DFT code's HSE06. The runs have the one k-point (¼, ¼, ¼). The electron leaves the cell, and the hole's periodic images are removed by this study's own solution of Komsa and Pasquarello's model, with the layers' calculated optical permittivities. That leaves a lone hole at its nearest interface, with the thick layer on each side going on for ever, and with any layer of under 8.5 Å between them as it is. No layer has free carriers. The defect has the lowest form that a search found near its site, from starts that were built by rule or proposed by learned potentials. It's named as it was built, and its bonds show what it became. Only a few of the added and near atoms have a hole. Most near ones were picked for a bond to an added atom or for the largest change of their potential in our DFT code, so they aren't typical. Each charge has the spin that a search for lower electronic states found in our DFT code, and keeps it with the hole. Of the charges that stayed at the defect, those given are up to three that HSE06 has lowest as the Fermi level crosses the upper half of the gap of amorphous InGaZn₄O₇, with the one at its top, and the neutral one of a bare O vacancy. None under −4 was tried, and those over +4 only for some impurities and added protons. The defect's own images are removed by that model too, with static permittivities, and its cell is lined up with the clean stack at the far atoms. The PAW files are Ga_d, H, Hf_sv_GW, In_d, N, O and Zn. VASP's warning from BRMIX comes once, as a charged cell's run starts from neutral atoms' densities, and is harmless there. Where mixing didn't settle, a run went on by direct minimisation, and any error from FEXCP is that first try's.", "known_errors": "Against measurements, this study's HSE06 values (r²SCAN's at metals) were off on average by 0.32 eV (28.4%) in 55 shifts of atoms at interfaces or defects (with the right sign in 50 of the 51 of 0.3 eV or more), 0.33 eV (12.1%) in 16 shifts between layers (with the right sign in 16 of the 16 of 0.3 eV or more) and 0.42 eV (42% of a typical shift of 1 eV) in 38 lines counted from another element's or from a metal's Fermi level. Our marks are 25% with nine right signs in ten for each of the first two groups, and 0.5 eV for the third. By those, the first misses. Without GeO₂'s values, whose miss led us to change Ge's PAW file, the first group was 0.29 eV (26.6%) off, and the first misses. 49 more measured values have no calculated one. A measured peak's assignment to a bonding is itself often inferred, and some were measured on another shell, as Ga's and Ge's 3d. Of the shifts in the first two groups, O's 12 were 0.50 eV (32.1%) off; Ga's 6 were 0.39 eV (55%) off, too small. As a test of the frozen core, HSE06's shifts between gas molecules were set against all-electron ΔSCF in PySCF: N 1s was, on average over 5 shifts, 0.07 eV (2%) off; O 1s was, on average over 15 shifts, 0.02 eV (1%) off; Ga 2p was, on average over 2 shifts, 0.08 eV (5%) too large; Zn 2p was, on average over 2 shifts, 0.07 eV (5%) too small. In r²SCAN, a cell of twice the area moved six shifts in three clean stacks by up to 0.04 eV (4% of a shift of 1 eV), and a 4 × 4 mesh of k-points by up to 0.01. A shift between two layers includes this model's interface dipole. Its error can only be judged from the band offsets, which have the functional's own error too. Over this study's defects the size checks average 0.02, 0.03 and 0.07 eV at charges 0, ±1 and ±2 (about 9, 3 and 6% of the initial-state changes), though far-reaching forms have none. At ±3 and ±4, where few have one, the correction for the defect's images averages 0.4 eV (25%). No higher charge has one, so those are the least sure. ", "notes": ["With the defect in charge +6, Zn49 lies 1.4 Å from its own site in the clean stack; N264 lies 4.9 Å from the site of O86, on which it was put; 65 bonds beyond the defect's own atoms have formed or broken, so the changes include a rearrangement of the stack; the far atoms' levels scatter by up to 0.22 eV about the model of its charge (22% of a shift of 1 eV), so the correction and line-up that all its values share are less sure. ", "No value is given where it wasn't run, as r²SCAN's hole had drawn electrons into an empty level. That is so in HSE06 for N264 in charge +6.", "No value is given where the hole pulls an empty level under the filled ones, and draws electrons into it, which sudden photoemission need not do. That is so in r²SCAN and PBEsol for N264 in charge +6."], "conventions": "A shift is positive where the binding energy is higher, and counts from a layer's mean line in the clean stack: O 1s, Ga 2p and Zn 2p from that of the amorphous InGaZn₄O₇ and O 1s from that of the amorphous HfO₂. A mean line is that of the layer's regular inner atoms, with their mean initial state and the mean screening of up to three of them. A shift's initial-state part is that of the core's Kohn–Sham level in the ground state, and its final-state part is the rest, which comes from how the hole is screened. Where both layers have an element, each atom's shift counts from the layer in which it lies. No shift between the two layers is given, since this model's interface dipole is probably far from a real stack's. Each binding energy is calculated as a difference from the same line in a gas, and put on an absolute scale by the measured N 1s at 405.56 eV in NH₃ (as given in Huang, J. Chem. Theory Comput., 20, 7990, 2024), O 1s at 539.9 eV in H₂O (as given in Huang, J. Chem. Theory Comput., 20, 7990, 2024) and Zn 2p₃/₂ at 1029.1 eV in Zn (as given in J. Chem. Phys., 68, 696, 1978). A shift uses no measured value. The valence edge of amorphous InGaZn₄O₇ is its bulk's, at the layer's middle in the clean stack, in each functional's own bands, and a crystal's includes spin–orbit coupling. Its distance from this cell's last filled level is our DFT code's, with r²SCAN's for PBEsol. A measurement from the Fermi level is higher by that level's height over the edge. An IAO charge is an atom's charge in our DFT code's intrinsic atomic orbitals, in HSE06, without the hole. Atoms keep their numbers in the clean stack. A depth counts from the plane that divides two layers, which an interface's own atoms can lie on either side of. Interface 1 is amorphous InGaZn₄O₇ under amorphous HfO₂. Interface 2 is amorphous InGaZn₄O₇ over amorphous HfO₂. Added atoms follow the last. A change is an atom's binding energy with the defect, less its own in the clean stack. Places in Å count from the defect's centre, with z across the layers. In the model of the images the defect is three Gaussian charges of either sign, at that centre and 4 Å above and below it, which add up to its own and are fitted to the far atoms' levels.", "mean_lines_of_the_clean_stack": [{"line": "Ga 2p", "layer": "amorphous InGaZn₄O₇", "inner_atoms": 8, "of_which_a_hole_counts_in_the_mean": 3, "shift_eV": "the zero", "Ga 2p binding energy from the valence edge of amorphous InGaZn₄O₇, less that of gaseous GaCl₃ from the vacuum, eV": {"HSE06": -11.08, "r²SCAN": -10.32, "PBEsol": -10.09}, "standard_deviation_of_their_initial_state_shifts_in_PBEsol_eV": 0.18, "slope_of_the_layer's_initial_state_shifts_along_z_in_PBEsol_eV_per_nm": -0.12, "part of the line that is screening by the other layers, in the continuum model, eV": -0.01}, {"line": "Zn 2p", "layer": "amorphous InGaZn₄O₇", "inner_atoms": 20, "of_which_a_hole_counts_in_the_mean": 3, "shift_eV": "the zero", "Zn 2p₃/₂ binding energy from the valence edge of amorphous InGaZn₄O₇, eV": {"HSE06": 1019.28, "r²SCAN": 1019.96, "PBEsol": 1020.03}, "standard_deviation_of_their_initial_state_shifts_in_PBEsol_eV": 0.21, "slope_of_the_layer's_initial_state_shifts_along_z_in_PBEsol_eV_per_nm": -0.12, "part of the line that is screening by the other layers, in the continuum model, eV": -0.01}, {"line": "O 1s", "layer": "amorphous InGaZn₄O₇", "inner_atoms": 44, "of_which_a_hole_counts_in_the_mean": 3, "shift_eV": "the zero", "O 1s binding energy from the valence edge of amorphous InGaZn₄O₇, eV": {"HSE06": 527.89, "r²SCAN": 528.72, "PBEsol": 529.04}, "standard_deviation_of_their_initial_state_shifts_in_PBEsol_eV": 0.29, "slope_of_the_layer's_initial_state_shifts_along_z_in_PBEsol_eV_per_nm": -0.12, "part of the line that is screening by the other layers, in the continuum model, eV": -0.01}, {"line": "O 1s", "layer": "amorphous HfO₂", "inner_atoms": 39, "of_which_a_hole_counts_in_the_mean": 3, "shift_eV": "the zero", "standard_deviation_of_their_initial_state_shifts_in_PBEsol_eV": 0.27, "slope_of_the_layer's_initial_state_shifts_along_z_in_PBEsol_eV_per_nm": 0.15, "part of the line that is screening by the other layers, in the continuum model, eV": 0.01}], "the_same_atoms_in_the_clean_stack": [{"atom": "O137", "place": "2.5 Å into the amorphous InGaZn₄O₇ from interface 1", "bonds_angstrom": {"Zn28": 1.919, "Zn37": 2.121, "In14": 2.129}, "bond_angles_degrees": [95, 111, 116], "iao_charge": -1.09, "O 1s shift, eV": {"HSE06": -0.46, "r²SCAN": -0.43, "PBEsol": -0.41}, "parts_of_PBEsol's_shift_eV": {"initial_state": -0.28, "final_state": -0.13}}, {"atom": "Ga11", "place": "4.9 Å into the amorphous InGaZn₄O₇ from interface 1", "bonds_angstrom": {"O76": 1.797, "O98": 1.804, "O143": 1.845, "O86": 1.848}, "iao_charge": 0.97, "Ga 2p shift, eV": {"HSE06": -0.46, "r²SCAN": -0.43, "PBEsol": -0.41}, "parts_of_PBEsol's_shift_eV": {"initial_state": -0.37, "final_state": -0.04}}, {"atom": "Zn49", "place": "7.0 Å into the amorphous InGaZn₄O₇ from interface 1", "bonds_angstrom": {"O74": 1.978, "O123": 1.98, "O86": 1.994, "O102": 2.019}, "iao_charge": 1.51, "Zn 2p shift, eV": {"HSE06": -0.08, "r²SCAN": -0.06, "PBEsol": -0.06}, "parts_of_PBEsol's_shift_eV": {"initial_state": -0.09, "final_state": 0.03}}], "with_the_defect": [{"charge": "+6", "net_spin_moment_mu_B": 0, "Fermi levels at which our DFT code's HSE06 has it lowest of the charges that stayed at the defect, in eV over the valence edge of amorphous InGaZn₄O₇ where that layer comes nearest, in a gap of 2.47 eV": [0.0], "place": "4.0 Å into the amorphous InGaZn₄O₇ from interface 1", "new_bonds_angstrom": {"Ga3–O67": 2.05, "Ga5–O208": 1.79, "Ga8–O107": 1.88, "Ga11–O100": 1.85, "In15–O92": 2.37, "In17–O231": 2.19, "In20–O97": 2.3, "In22–O123": 2.27, "Zn25–O140": 2.03, "Zn30–O263": 2.12, "Zn36–O143": 2.25, "Zn40–O107": 2.27, "Zn43–O252": 2.01, "Zn47–O79": 1.91, "Zn47–O110": 1.99, "Zn49–O140": 1.99, "Zn49–O208": 2.02, "Zn52–O126": 2.08, "Zn53–O190": 2.04, "Zn59–O92": 2.17, "Zn59–O122": 2.02, "Zn60–O140": 1.98, "Zn62–O76": 2.13, "Zn64–O95": 2.21, "Zn64–O97": 1.98, "Zn66–O73": 2.16, "O82–Hf152": 2.5, "O94–Hf153": 2.39, "O102–N264": 1.18, "O124–N264": 1.32, "O133–Hf144": 2.34, "O137–H265": 1.0, "Hf171–O202": 2.23}, "broken_bonds_angstrom": {"Ga4–O143": 3.01, "Ga5–O102": 3.87, "Ga9–O83": 3.86, "In13–O208": 3.59, "In14–O97": 3.39, "In15–O123": 3.36, "In15–O140": 4.88, "In17–O249": 3.76, "In18–O252": 3.14, "In19–O102": 3.36, "In22–O140": 3.63, "Zn23–O107": 3.21, "Zn25–O208": 4.4, "Zn30–O126": 2.54, "Zn32–O92": 3.6, "Zn36–O190": 2.83, "Zn40–O124": 2.98, "Zn41–O73": 2.83, "Zn43–O79": 3.15, "Zn47–O100": 4.21, "Zn49–O102": 3.85, "Zn52–O235": 2.89, "Zn53–O92": 2.41, "Zn55–O107": 3.66, "Zn59–O140": 5.27, "Zn60–O208": 3.36, "Zn62–O111": 2.44, "Zn64–O109": 3.25, "Zn64–O132": 3.74, "Zn66–O89": 3.16, "O70–Hf153": 2.94, "O119–Hf171": 3.39, "Hf144–O200": 3.16, "Hf147–O229": 3.0, "Hf182–O192": 2.88}, "atoms_with_a_hole": [{"atom": "N264", "which": "added", "place": "5.2 Å into the amorphous InGaZn₄O₇ from interface 1", "bonds_angstrom": {"O102": 1.185, "O124": 1.324}, "bond_angles_degrees": [114], "iao_charge": 0.31}, {"atom": "O137", "which": "bonded to the added H", "place": "2.1 Å into the amorphous InGaZn₄O₇ from interface 1", "bonds_angstrom": {"H265": 1.004, "Zn28": 1.988, "In14": 2.077}, "bond_angles_degrees": [103, 109, 115], "iao_charge": -0.96, "O 1s shift, eV": {"HSE06": 1.81, "r²SCAN": 1.79, "PBEsol": 1.62}, "parts_of_PBEsol's_shift_eV": {"initial_state": 0.96, "final_state": 0.66}, "change_eV": {"HSE06": 2.27, "r²SCAN": 2.22, "PBEsol": 2.03}, "parts_of_PBEsol's_change_eV": {"initial_state": 1.24, "final_state": 0.79}}, {"atom": "Ga11", "which": "3.4 Å from the defect's centre", "place": "4.5 Å into the amorphous InGaZn₄O₇ from interface 1", "bonds_angstrom": {"O76": 1.826, "O98": 1.831, "O100": 1.849, "O143": 1.879}, "iao_charge": 1.0, "Ga 2p shift, eV": {"HSE06": 0.67, "r²SCAN": 0.65, "PBEsol": 0.61}, "parts_of_PBEsol's_shift_eV": {"initial_state": 0.65, "final_state": -0.04}, "change_eV": {"HSE06": 1.13, "r²SCAN": 1.08, "PBEsol": 1.02}, "parts_of_PBEsol's_change_eV": {"initial_state": 1.03, "final_state": -0.01}}, {"atom": "Zn49", "which": "5.0 Å from the defect's centre", "place": "6.9 Å into the amorphous InGaZn₄O₇ from interface 2", "bonds_angstrom": {"O74": 1.879, "O123": 1.981, "O140": 1.99, "O208": 2.016}, "iao_charge": 1.51, "Zn 2p shift, eV": {"HSE06": 0.37, "r²SCAN": 0.38, "PBEsol": 0.39}, "parts_of_PBEsol's_shift_eV": {"initial_state": 0.52, "final_state": -0.13}, "change_eV": {"HSE06": 0.46, "r²SCAN": 0.45, "PBEsol": 0.45}, "parts_of_PBEsol's_change_eV": {"initial_state": 0.61, "final_state": -0.16}}], "near_atoms_angstrom": {"Zn28": [0.34, -0.71, 1.47], "O230": [-1.36, -0.99, 0.53], "N264": [0.5, -1.56, -1.29], "H265": [-0.5, 1.56, 1.29], "O102": [-0.15, -0.89, -2.02], "O137": [0.31, 1.81], "In21": [-2.29, 0.53, -0.58], "O98": [-1.74, 2.11, 0.62], "Zn59": [2.89, -0.22, -0.4], "O124": [1.77, -1.66, -1.65], "In14": [1.98, 2.28, 1.12], "Ga11": [3.25, -0.55], "O143": [0.77, 3.79, 0.07], "In20": [1.95, -3.38, 0.02], "Zn47": [1.78, -0.93, -3.52], "Zn50": [-3.24, 2.19, 1.87], "Zn37": [-0.63, 2.49, 3.52], "O127": [-2.38, 1.5, 3.45], "O138": [1.06, -4.44, -1.68], "Zn49": [-3.48, 0.27, -3.57]}, "PBEsol's initial-state changes of the near atoms' lines, with no hole, eV": {"Zn28 2p": 0.86, "O230 1s": 0.89, "O102 1s": 3.32, "O137 1s": 1.24, "In21 3d": 1.16, "O98 1s": 0.72, "Zn59 2p": 0.69, "O124 1s": 3.35, "In14 3d": 0.92, "Ga11 2p": 1.03, "O143 1s": 1.05, "In20 3d": 1.28, "Zn47 2p": 1.25, "Zn50 2p": 0.61, "Zn37 2p": 0.82, "O127 1s": 0.72, "O138 1s": 1.01}}, {"charge": "0", "net_spin_moment_mu_B": 0, "place": "6.8 Å into the amorphous InGaZn₄O₇ from interface 1", "new_bonds_angstrom": {"Ga8–N264": 1.9, "Ga11–N264": 1.91, "Zn49–N264": 2.0, "N264–H265": 1.02}, "atoms_with_a_hole": [{"atom": "N264", "which": "added", "place": "6.7 Å into the amorphous InGaZn₄O₇ from interface 1", "bonds_angstrom": {"H265": 1.017, "Ga8": 1.9, "Ga11": 1.91, "Zn49": 1.998}, "iao_charge": -1.04, "N 1s binding energy from the valence edge of amorphous InGaZn₄O₇, eV": {"HSE06": 395.39, "r²SCAN": 396.11, "PBEsol": 396.41}}, {"atom": "O137", "which": "5.1 Å from the defect's centre", "place": "2.5 Å into the amorphous InGaZn₄O₇ from interface 1", "bonds_angstrom": {"Zn28": 1.917, "Zn37": 2.115, "In14": 2.124}, "bond_angles_degrees": [96, 111, 116], "iao_charge": -1.1, "O 1s shift, eV": {"HSE06": -0.48, "r²SCAN": -0.44, "PBEsol": -0.43}, "parts_of_PBEsol's_shift_eV": {"initial_state": -0.31, "final_state": -0.12}, "change_eV": {"HSE06": -0.02, "r²SCAN": -0.02, "PBEsol": -0.02}, "parts_of_PBEsol's_change_eV": {"initial_state": -0.02, "final_state": 0.0}}, {"atom": "Ga11", "which": "bonded to the added N", "place": "4.9 Å into the amorphous InGaZn₄O₇ from interface 1", "bonds_angstrom": {"O76": 1.806, "O98": 1.811, "O143": 1.838, "N264": 1.91}, "iao_charge": 0.92, "Ga 2p shift, eV": {"HSE06": -0.6, "r²SCAN": -0.55, "PBEsol": -0.52}, "parts_of_PBEsol's_shift_eV": {"initial_state": -0.34, "final_state": -0.18}, "change_eV": {"HSE06": -0.13, "r²SCAN": -0.12, "PBEsol": -0.11}, "parts_of_PBEsol's_change_eV": {"initial_state": 0.03, "final_state": -0.14}}, {"atom": "Zn49", "which": "bonded to the added N", "place": "7.0 Å into the amorphous InGaZn₄O₇ from interface 1", "bonds_angstrom": {"O123": 1.989, "N264": 1.998, "O102": 2.014, "O74": 2.058}, "iao_charge": 1.49, "Zn 2p shift, eV": {"HSE06": -0.15, "r²SCAN": -0.11, "PBEsol": -0.11}, "parts_of_PBEsol's_shift_eV": {"initial_state": 0.0, "final_state": -0.11}, "change_eV": {"HSE06": -0.06, "r²SCAN": -0.05, "PBEsol": -0.05}, "parts_of_PBEsol's_change_eV": {"initial_state": 0.09, "final_state": -0.14}}], "near_atoms_angstrom": {"N264": [0.42, -0.27, 0.06], "H265": [-0.42, 0.27, -0.06], "Ga11": [0.25, 1.85], "Ga8": [1.69, 0.68, -0.98], "Zn49": [-0.27, -2.12, -0.28], "O74": [-1.64, -1.31, -1.58], "O89": [1.02, 2.36, -0.73], "Ga10": [-2.83, -0.19, -0.72], "O98": [-0.32, -0.77, 2.82], "O76": [0.28, 1.94, 2.21], "O109": [-2.76, -0.41, 1.1], "Zn65": [-0.33, -0.73, -2.9], "Zn63": [-0.9, 2.42, -1.58], "O221": [1.82, -0.36, -2.55], "O216": [-2.69, 1.73, -0.91], "O100": [1.95, -2.51, 1.15], "O106": [3.36, 0.44, -0.23], "O143": [2.62, 0.11, 2.2], "Ga4": [3.25, -1.21, 0.84], "O137": [2.15, -1.84, 4.3]}, "PBEsol's initial-state changes of the near atoms' lines, with no hole, eV": {"Ga11 2p": 0.03, "Ga8 2p": 0.05, "Zn49 2p": 0.09, "O74 1s": 0.03, "O89 1s": -0.08, "Ga10 2p": 0.1, "O98 1s": -0.04, "O76 1s": -0.08, "O109 1s": 0.06, "Zn65 2p": 0.02, "Zn63 2p": 0.1, "O221 1s": -0.07, "O216 1s": 0.02, "O100 1s": 0.07, "O106 1s": 0.08, "O143 1s": 0.07, "Ga4 2p": 0.06}}], "agreement_of_the_functionals_on_the_changes": {"margin": 0.1, "all methods": {"on_each_atom's_sign": {"agree": 4, "disagree": 0, "too_close_to_tell": 2}, "on_each_pair's_order": {"agree": 12, "disagree": 0, "too_close_to_tell": 3}}, "r²SCAN against HSE06": {"on_each_atom's_sign": {"agree": 4, "disagree": 0, "too_close_to_tell": 2}, "on_each_pair's_order": {"agree": 12, "disagree": 0, "too_close_to_tell": 3}, "mean_difference": -0.015, "mean_absolute_difference_as_percent_of_the_mean_size": 3.2, "mean_absolute_difference_in_changes_between_atoms_as_percent_of_their_mean_size": 3.1}, "PBEsol against HSE06": {"on_each_atom's_sign": {"agree": 4, "disagree": 0, "too_close_to_tell": 2}, "on_each_pair's_order": {"agree": 12, "disagree": 0, "too_close_to_tell": 3}, "mean_difference": -0.055, "mean_absolute_difference_as_percent_of_the_mean_size": 9.6, "mean_absolute_difference_in_changes_between_atoms_as_percent_of_their_mean_size": 10.4}}, "median minutes for one hole on 32 CPUs, with each functional starting from the last one's orbitals": {"PBEsol": 8.5, "r²SCAN": 8.3, "HSE06": 84.5}, "run_times": ["single points of the ground state in VASP, in PBEsol, then r²SCAN, then HSE06, 3 runs (263 to 264 atoms): 6,777 to 9,896 s each on 32 vCPUs (AMD EPYC).", "single points with a core hole in VASP, in PBEsol, then r²SCAN, then HSE06, 22 runs (263 to 264 atoms): 3,992 to 9,411 s each on 32 vCPUs (AMD EPYC, Intel Xeon).", "single points with a core hole in VASP, in PBEsol, then r²SCAN (264 atoms): 3,229 s on 32 vCPUs (Intel Xeon)."]}